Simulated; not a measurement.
{"formula": "PbSe", "space_group": "Fm-3m", "property": "the optical frequencies, with the atoms that move in each", "method": {"name": "lattice dynamics at Γ, starting from the crystal as relaxed in r²SCAN", "program": "our DFT code", "run_in": "r²SCAN", "as_run": ["Our DFT code calculated the vibrations at Γ by perturbation theory in r²SCAN, for the relaxed crystal."], "in_general": "The harmonic frequencies at the zone centre of the primitive cell are calculated in the ground state's own method and magnetic order, for a metal or an insulator. They leave out the longitudinal shift, anharmonicity and the rest of the zone, so they can't show that a crystal is stable. Against 15 or more crystals' measurements, r²SCAN's and HSE06's highest frequency was typically 2 or 3% off, more if soft. Our DFT code gives the force constants, or VASP the forces on displaced atoms, from which our own scripts take them. The scripts impose the crystal's symmetry and the acoustic sum rule, and find the modes."}, "notes": ["Our DFT code calculated the vibrations at Γ by perturbation theory in r²SCAN, for the relaxed crystal."], "structure": {"cell": {"a": 6.177}, "sites": [["Pb", "4a", 0, 0, 0], ["Se", "4b", 0.5, 0.5, 0.5]], "relaxed_in": "r²SCAN", "starting_structure": "a measured one from the Crystallography Open Database"}, "values": {"lowest_optical_vibration_at_Γ_in_cm⁻¹": 29, "highest_vibration_at_Γ_without_the_longitudinal_shift_in_cm⁻¹": 29}, "notes_on_the_results": {"notes": ["Optical vibrations at Γ in cm⁻¹: 29 (×3). Its kinetic energy is 72% Se and 28% Pb. In a polar crystal these are the transverse frequencies.", "Each element's frequency in cm⁻¹, if one of its atoms moved in every primitive cell, all in step, with the other atoms held, as a root mean square over sites and directions: Pb 15 and Se 25. The root mean square of all the frequencies at Γ, with the three acoustic ones as zero, is 21 cm⁻¹."]}, "run_times": {"this_calculation": ["Our DFT code, r²SCAN DFPT Γ-point phonons with their ground state (2 atoms, 9×9×9 k-mesh): 12 s on 4 vCPUs (Intel Xeon).", "Our DFT code, r²SCAN DFPT Γ-point phonons with their ground state (2 atoms, 14×14×14 k-mesh): 11 s on 16 vCPUs (Intel Xeon).", "Together these used 3.7 vCPU-minutes."]}}